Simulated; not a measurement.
{"material": "amorphous SiO₂/largely crystalline HfO₂ with an oxide layer of 75% Na and 25% Li", "family": "dipole layers between amorphous silica and largely crystalline hafnia", "design": {"dopant": "Li", "codopant": "Na", "share": 75}, "added_cations_1e14_per_cm2": {"Li": 1.81, "Na": 5.44}, "method": "Learned potentials made this structure. NEP89 quenched the two films, and PET-MAD relaxed them, and then, with every mass set to 25 u, melted the middle of the stack at 5000 K, held it at 3200 K for 4.5 ps, cooled it to 1400 K in 9 ps and then to 100 K, and relaxed it. r²SCAN at 500 eV (PAW, Γ point, dipole correction) then relaxed it for up to 12 steps, towards 0.12 eV/Å. Atoms tagged 0 stayed where the potentials put them, and those tagged 2 moved as one body. The undoped stacks' and crystalline oxides' values were calculated beforehand in the DFT code, with the same PAW files. A threshold shift is the vacuum step of a blank, which is the same stack with a layer of HfO₂, less this stack's.", "check_against_measurements": "This method missed its check: for six elements, differences between mean shifts were 0.32 V off, where 0.25 was allowed and predicting no change gives 0.44. That supports a large change's direction, and not its size. The other quantities are unchecked. No measured shift was compared for Li. No measured shift was compared for Na.", "limits": "There is no silicon channel, gate metal or fixed charge, and the layer was put at the interface by hand. The potentials have no explicit long-range electrostatics. PET-MAD's energies favour large dipoles more than r²SCAN's do, so it probably exaggerates differences between layers. The slab's free faces can set its gap. The melt's height is fixed by an assumed volume for each oxide, which the added thickness mostly repeats.", "note": "This is one small glass. Its step scatters from glass to glass by 0.6 to 1.2 V, depending on the layer, so only the mean of many is a prediction. A state's shares are as the DFT code divides it among the atoms, and another division would give other shares.", "zero_of_the_shifts": "The blank only adds HfO₂ to HfO₂, which should shift nothing, yet its vacuum step lies 0.26 ± 0.05 V from that of the stack with no layer, for an unknown cause. So the zero of these shifts is unsure by about that much, and those from the blank were mostly more negative than the measured ones.", "threshold_shift_of_all_cells_V": {"mean": -1.454, "standard_error": 0.088, "cells": 125, "mean_from_the_stack_with_no_layer": -1.189}, "r2SCAN": {"vacuum_step_hafnia_less_silica_eV": 1.048, "slab_gap_eV": 3.301, "highest_filled_state_shares": {"O": 0.94, "Si": 0.0, "Hf": 0.06, "Na": 0.0, "Li": 0.0}, "lowest_empty_state_shares": {"O": 0.66, "Si": 0.28, "Hf": 0.0, "Na": 0.05, "Li": 0.0}, "threshold_shift_V": -1.502, "largest_force_left_eV_per_angstrom": 0.597, "dopants": {"Li": {"effective_coordination_number": 3.6, "oxygen_bond_angstrom": 1.917, "share_of_its_oxygens_on_Si": 0.5, "share_of_its_oxygens_on_Hf": 0.62}, "Na": {"effective_coordination_number": 3.85, "oxygen_bond_angstrom": 2.398, "share_of_its_oxygens_on_Si": 0.86, "share_of_its_oxygens_on_Hf": 0.32}}, "Si_O_Si_bridges": 42, "oxygens_on_one_Si": 12, "O_O_bonds": 0}, "structure_from_the_learned_potentials": {"cell_angstrom": [10.5, 10.5, 28.0], "elements": "O O Si Si Si O O O Si O O Si O O Si O Si O Si Si O O O O O Si O Si O O O O Si O Si Si O O Si O O O O Si O O O O O O Si O O Si O O O O O O Si O Si O Si Si O O O Si Si O O O O O O O Hf O O Hf O Hf O Hf Hf O Hf O Hf Hf O O Hf O O O Hf O O O O O O Hf O O Hf O O Hf O O Hf O Hf O Hf O Hf Hf Hf O Hf O Hf O O O Hf O O O O O O O O O Hf O O Hf Na O Na O Na Na O O Na Li Li Na", "tags": "111000111001100110111010000111100000001000100111101011110011111010111000221111211121221112211211222122211221112111112111122122111212121122111112111111111111", "positions_angstrom": [[6.031, 0.706, 11.024], [9.368, 0.784, 10.64], [0.948, 6.542, 11.067], [5.177, 0.056, 6.86], [10.236, 8.836, 7.246], [8.065, 0.122, 8.559], [2.603, 1.836, 13.195], [1.863, 9.463, 16.05], [6.265, 1.267, 12.573], [1.141, 4.42, 7.64], [4.697, 5.555, 5.68], [1.359, 0.992, 12.604], [9.358, 3.476, 11.089], [2.021, 5.082, 5.275], [1.091, 3.98, 6.073], [10.189, 8.482, 14.792], [1.214, 9.001, 14.634], [6.965, 6.523, 6.823], [9.046, 10.032, 9.705], [4.81, 4.12, 9.395], [1.132, 6.247, 9.448], [5.476, 10.496, 8.423], [8.023, 6.79, 9.209], [4.266, 1.364, 6.461], [8.49, 2.088, 6.83], [3.159, 6.142, 5.805], [2.283, 10.496, 5.49], [5.307, 1.154, 9.656], [1.357, 5.307, 11.946], [1.509, 0.888, 10.917], [5.222, 4.694, 10.794], [9.384, 10.019, 6.45], [2.674, 8.983, 6.003], [4.204, 9.258, 6.581], [2.622, 1.268, 6.473], [8.585, 3.684, 6.487], [8.774, 4.814, 7.667], [2.877, 6.382, 7.393], [2.476, 0.546, 9.627], [6.706, 0.15, 6.254], [2.934, 7.616, 5.122], [1.292, 8.655, 6.835], [7.759, 1.928, 12.488], [8.154, 0.487, 6.981], [1.854, 2.555, 5.895], [8.344, 8.94, 10.679], [3.17, 4.402, 9.149], [1.73, 7.923, 11.315], [5.142, 2.355, 13.086], [9.471, 7.399, 7.053], [3.835, 2.408, 14.132], [7.084, 4.106, 5.896], [7.328, 6.732, 11.763], [9.198, 2.035, 11.709], [5.662, 2.653, 9.2], [4.237, 7.348, 10.366], [10.009, 3.853, 5.64], [5.543, 4.683, 8.043], [1.22, 10.13, 13.437], [9.851, 6.847, 11.22], [8.368, 7.295, 10.746], [3.786, 9.091, 12.304], [3.799, 8.163, 13.65], [2.164, 1.002, 8.033], [3.219, 8.421, 10.892], [2.068, 5.464, 8.456], [10.452, 1.794, 12.758], [3.755, 1.418, 10.015], [3.435, 3.862, 14.695], [8.352, 6.4, 7.686], [6.032, 5.204, 6.57], [10.206, 9.215, 8.827], [9.377, 3.256, 21.234], [1.871, 10.117, 20.615], [2.216, 1.389, 18.882], [7.969, 6.545, 14.88], [7.142, 1.094, 16.299], [2.454, 4.928, 18.882], [3.314, 8.517, 21.064], [7.62, 6.655, 17.543], [7.701, 4.338, 19.313], [8.907, 7.715, 16.159], [9.956, 8.6, 22.878], [5.936, 3.504, 20.065], [1.902, 1.522, 22.54], [3.083, 1.48, 20.877], [5.869, 10.372, 15.623], [5.08, 5.628, 19.975], [5.994, 6.943, 15.277], [4.131, 3.299, 21.03], [8.688, 1.337, 21.029], [0.472, 10.374, 18.912], [5.07, 7.43, 17.123], [6.812, 4.673, 21.774], [6.042, 0.018, 19.989], [10.108, 3.279, 17.355], [9.768, 6.95, 20.993], [7.214, 7.663, 22.805], [5.939, 6.537, 21.853], [6.288, 0.042, 13.61], [9.882, 10.092, 20.739], [1.506, 3.472, 20.74], [1.983, 8.568, 22.694], [6.813, 9.151, 18.737], [3.023, 8.269, 19.011], [0.628, 6.843, 22.454], [1.725, 6.732, 20.755], [4.823, 1.582, 19.342], [6.153, 7.311, 18.834], [4.798, 6.876, 13.497], [1.894, 4.947, 22.763], [3.826, 1.742, 17.552], [2.466, 6.584, 16.908], [2.337, 3.094, 17.027], [8.629, 1.727, 17.477], [7.629, 1.179, 19.085], [8.721, 5.16, 20.995], [10.175, 6.326, 16.955], [1.039, 3.275, 18.699], [5.282, 5.234, 15.823], [1.092, 6.629, 18.573], [3.025, 5.093, 21.054], [0.514, 3.305, 22.434], [4.472, 8.771, 15.02], [8.384, 8.46, 21.4], [9.898, 1.34, 22.722], [3.355, 8.513, 17.057], [10.284, 5.074, 19.241], [9.904, 0.198, 17.26], [7.381, 10.253, 21.398], [3.499, 4.758, 16.701], [9.918, 5.131, 22.775], [0.252, 8.415, 18.604], [5.398, 8.308, 20.616], [7.48, 6.858, 20.377], [4.818, 3.508, 17.719], [3.944, 6.683, 22.115], [4.309, 10.441, 21.302], [2.911, 9.503, 9.676], [4.478, 10.269, 17.289], [8.789, 4.894, 17.677], [6.75, 2.109, 21.169], [2.258, 7.836, 14.076], [0.69, 10.19, 22.328], [3.494, 5.048, 12.681], [7.812, 3.553, 16.688], [5.272, 7.873, 8.536], [7.132, 8.779, 15.698], [9.605, 5.129, 12.926], [1.115, 3.492, 10.65], [4.295, 1.49, 15.418], [10.169, 1.718, 19.419], [8.032, 8.908, 13.256], [5.49, 6.473, 11.51], [6.123, 3.591, 16.253], [7.432, 4.403, 10.611]]}, "structure_after_r2SCAN": {"cell_angstrom": [10.5, 10.5, 28.0], "elements": "O O Si Si Si O O O Si O O Si O O Si O Si O Si Si O O O O O Si O Si O O O O Si O Si Si O O Si O O O O Si O O O O O O Si O O Si O O O O O O Si O Si O Si Si O O O Si Si O O O O O O O Hf O O Hf O Hf O Hf Hf O Hf O Hf Hf O O Hf O O O Hf O O O O O O Hf O O Hf O O Hf O O Hf O Hf O Hf O Hf Hf Hf O Hf O Hf O O O Hf O O O O O O O O O Hf O O Hf Na O Na O Na Na O O Na Li Li Na", "tags": "111000111001100110111010000111100000001000100111101011110011111010111000221111211121221112211211222122211221112111112111122122111212121122111112111111111111", "positions_angstrom": [[6.336, 0.811, 10.805], [9.377, 0.694, 10.678], [0.773, 6.5, 11.021], [5.177, 0.056, 6.86], [10.236, 8.836, 7.246], [8.065, 0.122, 8.559], [2.751, 1.677, 12.752], [1.743, 9.363, 15.867], [6.469, 1.128, 12.405], [1.141, 4.42, 7.64], [4.697, 5.555, 5.68], [1.378, 0.954, 12.35], [9.105, 3.419, 10.888], [2.021, 5.082, 5.275], [1.091, 3.98, 6.073], [10.196, 8.318, 14.465], [1.157, 8.957, 14.371], [6.965, 6.523, 6.823], [9.024, 9.994, 9.701], [4.781, 4.102, 9.363], [1.01, 6.14, 9.418], [5.476, 10.496, 8.423], [7.928, 6.818, 9.17], [4.266, 1.364, 6.461], [8.49, 2.088, 6.83], [3.159, 6.142, 5.805], [2.283, 10.496, 5.49], [5.295, 1.109, 9.636], [1.266, 5.313, 11.925], [1.423, 0.66, 10.718], [5.241, 4.624, 10.766], [9.384, 10.019, 6.45], [2.674, 8.983, 6.003], [4.204, 9.258, 6.581], [2.622, 1.268, 6.473], [8.585, 3.684, 6.487], [8.774, 4.814, 7.667], [2.877, 6.382, 7.393], [2.486, 0.378, 9.535], [6.706, 0.15, 6.254], [2.934, 7.616, 5.122], [1.292, 8.655, 6.835], [7.952, 1.764, 12.628], [8.154, 0.487, 6.981], [1.854, 2.555, 5.895], [8.304, 8.893, 10.645], [3.142, 4.398, 9.149], [1.522, 7.927, 11.152], [5.342, 2.236, 12.822], [9.471, 7.399, 7.053], [3.95, 2.202, 13.709], [7.084, 4.106, 5.896], [7.114, 6.811, 11.74], [9.224, 2.037, 11.628], [5.318, 2.585, 9.072], [3.908, 7.054, 10.087], [10.009, 3.853, 5.64], [5.543, 4.683, 8.043], [1.131, 10.161, 13.278], [9.686, 6.755, 11.195], [8.226, 7.247, 10.722], [3.735, 8.929, 11.911], [3.78, 8.06, 13.285], [2.164, 1.002, 8.033], [3.016, 8.248, 10.594], [2.068, 5.464, 8.456], [10.633, 1.996, 12.52], [3.803, 1.0, 10.187], [3.557, 3.673, 14.219], [8.352, 6.4, 7.686], [6.032, 5.204, 6.57], [10.206, 9.215, 8.827], [9.393, 2.851, 20.458], [1.887, 9.712, 19.839], [2.254, 1.01, 18.138], [8.279, 6.226, 14.504], [6.873, 1.02, 15.875], [2.523, 4.611, 18.156], [3.33, 8.112, 20.288], [7.728, 6.33, 16.94], [7.777, 3.911, 18.466], [9.096, 7.789, 16.103], [9.972, 8.196, 22.103], [5.998, 3.075, 19.324], [1.918, 1.117, 21.764], [3.099, 1.075, 20.101], [5.96, 9.994, 15.218], [5.123, 5.264, 19.173], [6.358, 6.528, 14.692], [4.147, 2.894, 20.254], [8.704, 0.933, 20.253], [0.502, 9.948, 18.084], [5.117, 7.08, 16.406], [6.828, 4.268, 20.998], [6.066, -0.406, 19.218], [10.204, 2.863, 16.566], [9.784, 6.546, 20.217], [7.23, 7.258, 22.029], [5.955, 6.132, 21.078], [6.372, -0.236, 13.233], [9.898, 9.687, 19.963], [1.523, 3.068, 19.964], [1.999, 8.163, 21.918], [7.043, 8.7, 18.073], [2.871, 7.871, 18.27], [0.644, 6.438, 21.678], [1.741, 6.327, 19.979], [4.892, 1.214, 18.692], [6.194, 6.892, 18.129], [4.712, 6.741, 13.189], [1.91, 4.543, 21.987], [3.917, 1.402, 16.93], [2.553, 6.248, 16.202], [2.503, 2.816, 16.394], [8.649, 1.393, 16.767], [7.636, 0.837, 18.366], [8.738, 4.755, 20.219], [10.291, 6.019, 16.218], [1.106, 2.912, 17.921], [5.592, 4.839, 15.237], [1.154, 6.232, 17.826], [3.041, 4.688, 20.279], [0.53, 2.9, 21.658], [4.359, 8.867, 14.544], [8.4, 8.055, 20.624], [9.914, 0.935, 21.946], [3.397, 8.17, 16.372], [10.36, 4.678, 18.426], [9.546, -0.451, 16.551], [7.397, 9.848, 20.622], [3.741, 4.486, 16.138], [9.934, 4.726, 21.999], [0.007, 7.983, 17.756], [5.414, 7.903, 19.841], [7.499, 6.429, 19.648], [4.967, 3.152, 17.141], [3.96, 6.279, 21.339], [4.326, 10.036, 20.526], [2.79, 9.307, 9.356], [4.594, 9.853, 16.897], [8.864, 4.562, 16.814], [6.81, 1.72, 20.47], [2.246, 7.822, 13.846], [0.706, 9.785, 21.552], [3.445, 4.911, 12.31], [8.035, 3.223, 15.728], [5.164, 7.741, 8.41], [7.261, 8.485, 15.186], [10.272, 5.38, 13.739], [0.753, 3.66, 10.41], [4.289, 1.158, 14.907], [10.2, 1.254, 18.509], [8.343, 8.926, 13.092], [5.335, 6.443, 11.275], [6.29, 3.03, 15.604], [7.238, 4.387, 11.751]]}, "run_times": ["melt and quench of 2 cells with the learned potential PET-MAD, 64 runs (156 atoms): 2,071 to 7,393 s each on 4 vCPUs (AMD EPYC, Intel Xeon).", "r²SCAN relaxation, 126 runs (156 atoms): 105 to 1,042 s each on 16 vCPUs (AMD EPYC, Intel Xeon).", "HSE06 single point, 4 runs (156 atoms): 309 to 415 s each on 16 vCPUs (AMD EPYC)."]}